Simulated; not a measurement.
{"material": "amorphous SiO₂/largely crystalline HfO₂ with an oxide layer of Bi, at 3.6×10¹⁴ cations/cm²", "family": "thinner and thicker dipole layers between amorphous silica and largely crystalline hafnia", "design": {"dopant": "Bi", "codopant": null, "share": 50, "cations": 4}, "added_cations_1e14_per_cm2": {"Bi": 3.63}, "method": "Learned potentials made this structure. NEP89 quenched the two films, and PET-MAD relaxed them, and then, with every mass set to 25 u, melted the middle of the stack at 5000 K, held it at 3200 K for 4.5 ps, cooled it to 1400 K in 9 ps and then to 100 K, and relaxed it. r²SCAN at 500 eV (PAW, Γ point, dipole correction) then relaxed it for up to 12 steps, towards 0.12 eV/Å. Atoms tagged 0 stayed where the potentials put them, and those tagged 2 moved as one body. The undoped stacks' and crystalline oxides' values were calculated beforehand in the DFT code, with the same PAW files. A threshold shift is the vacuum step of a blank, which is the same stack with a layer of HfO₂, less this stack's. The blank's layer has as many cations as this one. What HSE06 adds to the blank is taken from a blank with eight. No cell was tested for whether bonds still join the silica to the hafnia.", "check_against_measurements": "At this dose the method failed its check. With La, Al and Y, mean shifts from the blank were 0.165 V off, where predicting no shift gives 0.166, though the three came out in the measured order. From the stack with no layer, which wasn't the check's zero, they were 0.05 V off. The measured values were interpolated or scaled from other doses, and the other elements and quantities are unchecked at this one. No measured shift was compared for Bi.", "limits": "There is no silicon channel, gate metal or fixed charge, and the layer was put at the interface by hand. The potentials have no explicit long-range electrostatics. PET-MAD's energies favour large dipoles more than r²SCAN's do, so it probably exaggerates differences between layers. The slab's free faces can set its gap. The melt's height is fixed by an assumed volume for each oxide, which the added thickness mostly repeats.", "note": "This is one small glass. Its step scatters from glass to glass by 0.6 to 1.2 V, depending on the layer, so only the mean of many is a prediction. A state's shares are as the DFT code divides it among the atoms, and another division would give other shares.", "zero_of_the_shifts": "The blank only adds HfO₂ to HfO₂, which should shift nothing, yet its vacuum step lies 0.21 ± 0.05 V from that of the stack with no layer, for an unknown cause. So the zero of these shifts is unsure by about that much, and those from the blank were mostly more negative than the measured ones.", "threshold_shift_of_all_cells_V": {"mean": -0.483, "standard_error": 0.069, "cells": 128, "mean_from_the_stack_with_no_layer": -0.269}, "r2SCAN": {"vacuum_step_hafnia_less_silica_eV": -0.775, "slab_gap_eV": 3.496, "highest_filled_state_shares": {"O": 0.95, "Si": 0.0, "Hf": 0.05, "Bi": 0.0}, "lowest_empty_state_shares": {"O": 0.44, "Si": 0.01, "Hf": 0.08, "Bi": 0.47}, "threshold_shift_V": -1.216, "largest_force_left_eV_per_angstrom": 1.134, "dopants": {"Bi": {"effective_coordination_number": 3.46, "oxygen_bond_angstrom": 2.184, "share_of_its_oxygens_on_Si": 0.23, "share_of_its_oxygens_on_Hf": 0.77}}, "Si_O_Si_bridges": 44, "oxygens_on_one_Si": 8, "O_O_bonds": 0}, "structure_from_the_learned_potentials": {"cell_angstrom": [10.5, 10.5, 28.0], "elements": "O O O Si O Si O Si O O O Si Si O Si O Si O O Si O O O Si Si O O O Si Si O Si O Si O Si O Si O Si O O Si O Si O O O O Si O O O O O O O O O O Si O Si O Si O O O O O Si O Hf Hf O Hf O O O O O O Hf O Hf Hf O Hf O Hf O O O O O Hf Hf Hf O O Hf O Hf O O O O Hf Hf O O O Hf O O O Hf O O Hf O O O Hf O O O O O O Hf O Hf O O O Hf O O Hf O O Hf O O O O Bi O Bi Bi O O Bi", "tags": "1110100110100011111010010000001110010101011001001011010100111100100011102221121221221211112211121112121211212121221211222122212121112122121212211111111111", "positions_angstrom": [[2.539, 5.832, 9.922], [3.569, 1.646, 11.684], [4.839, 0.354, 9.849], [3.048, 6.274, 8.459], [5.717, 5.73, 9.74], [3.704, 4.766, 5.994], [3.866, 1.414, 7.504], [3.669, 0.191, 10.917], [1.241, 9.347, 12.607], [5.513, 8.206, 5.379], [6.647, 4.617, 12.037], [8.765, 9.824, 6.312], [5.03, 0.634, 8.321], [2.208, 0.648, 5.556], [1.732, 9.146, 14.202], [4.233, 9.523, 11.864], [5.625, 7.167, 9.011], [9.441, 8.223, 12.332], [8.49, 1.567, 9.887], [8.962, 6.721, 6.503], [4.118, 6.927, 11.722], [8.94, 5.704, 7.783], [10.147, 10.12, 5.468], [2.89, 5.888, 11.494], [7.987, 1.631, 8.299], [7.657, 6.452, 5.533], [0.04, 3.918, 8.94], [5.44, 9.821, 7.43], [5.764, 9.775, 5.823], [8.961, 4.293, 8.58], [1.489, 0.109, 14.852], [5.138, 8.194, 11.605], [0.672, 1.387, 8.89], [3.611, 1.467, 5.904], [2.461, 5.691, 5.391], [8.004, 4.183, 12.858], [8.666, 0.412, 7.502], [9.179, 1.761, 11.356], [1.766, 6.825, 7.638], [1.048, 10.33, 9.114], [6.324, 6.992, 7.577], [7.859, 4.294, 9.792], [3.667, 3.113, 10.922], [6.371, 1.542, 8.372], [6.106, 6.777, 5.971], [9.452, 0.308, 12.061], [8.414, 3.063, 7.65], [5.112, 5.533, 5.568], [2.409, 10.303, 9.999], [1.471, 6.856, 6.029], [5.972, 8.237, 10.184], [0.066, 9.486, 10.119], [4.819, 0.511, 5.228], [3.388, 4.368, 11.935], [8.879, 8.308, 6.908], [5.17, 3.318, 10.309], [3.632, 4.993, 7.615], [3.628, 3.132, 5.582], [1.638, 6.304, 12.388], [0.131, 2.501, 11.165], [10.345, 9.45, 11.754], [6.204, 7.967, 12.774], [1.202, 9.896, 5.974], [1.726, 8.403, 5.494], [6.366, 4.451, 10.451], [1.096, 9.805, 7.578], [4.09, 7.516, 8.658], [7.354, 10.024, 5.495], [8.3, 2.625, 12.414], [2.434, 3.077, 9.86], [0.848, 2.757, 9.727], [10.402, 6.494, 5.761], [4.12, 9.406, 22.338], [9.377, 9.401, 22.351], [5.267, 0.653, 22.772], [2.932, 9.225, 18.682], [1.621, 4.199, 19.07], [0.34, 2.401, 20.954], [3.984, 6.83, 16.789], [5.592, 5.905, 20.954], [5.263, 4.156, 22.768], [6.914, 7.883, 19.102], [4.116, 5.902, 22.338], [8.123, 2.401, 20.768], [5.806, 0.64, 17.039], [1.458, 0.653, 21.236], [4.972, 0.992, 15.29], [7.832, 5.851, 15.77], [6.901, 0.653, 19.067], [0.491, 4.313, 16.605], [0.343, 9.403, 20.955], [8.118, 5.905, 20.767], [2.011, 0.71, 18.922], [3.229, 8.532, 14.359], [6.957, 3.823, 19.121], [1.452, 7.652, 21.232], [5.711, 3.847, 17.516], [2.852, 2.629, 18.661], [9.48, 8.486, 17.548], [2.826, 0.658, 22.711], [0.532, 7.553, 16.951], [0.02, 7.647, 22.766], [2.994, 5.997, 18.616], [5.262, 7.653, 22.769], [9.24, 5.123, 12.427], [1.685, 5.848, 17.041], [8.081, 0.653, 22.729], [5.685, 7.813, 17.539], [4.117, 2.402, 22.34], [4.58, 1.991, 17.928], [2.866, 5.899, 20.749], [7.001, 9.474, 16.968], [1.454, 4.151, 21.233], [2.871, 9.414, 20.751], [8.712, 7.045, 14.439], [5.598, 9.406, 20.959], [8.279, 2.309, 18.629], [7.686, 4.383, 14.45], [2.823, 4.154, 22.707], [9.374, 2.399, 22.35], [0.338, 5.9, 20.95], [1.574, 7.594, 19.008], [8.077, 7.654, 22.724], [6.708, 4.154, 21.25], [0.02, 4.15, 22.768], [4.138, 4.35, 18.656], [2.87, 2.401, 20.75], [6.476, 5.717, 17.232], [2.824, 7.655, 22.701], [9.449, 0.585, 18.533], [8.193, 9.471, 18.661], [9.73, 3.079, 17.478], [9.372, 5.899, 22.349], [0.432, 4.789, 14.687], [8.076, 4.152, 22.724], [8.126, 9.411, 20.768], [10.456, 6.28, 13.449], [0.024, 0.65, 22.771], [1.65, 9.26, 17.122], [6.712, 0.654, 21.253], [0.734, 7.926, 14.867], [5.597, 2.403, 20.96], [6.707, 7.654, 21.25], [4.195, 7.598, 19.064], [4.678, 3.949, 15.708], [7.046, 2.315, 16.974], [9.585, 5.866, 16.76], [3.584, 2.43, 14.841], [6.292, 7.435, 15.406], [0.629, 0.67, 16.877], [4.286, 6.721, 14.726], [1.997, 2.669, 16.69], [4.519, 9.622, 17.566], [7.78, 8.781, 13.828]]}, "structure_after_r2SCAN": {"cell_angstrom": [10.5, 10.5, 28.0], "elements": "O O O Si O Si O Si O O O Si Si O Si O Si O O Si O O O Si Si O O O Si Si O Si O Si O Si O Si O Si O O Si O Si O O O O Si O O O O O O O O O O Si O Si O Si O O O O O Si O Hf Hf O Hf O O O O O O Hf O Hf Hf O Hf O Hf O O O O O Hf Hf Hf O O Hf O Hf O O O O Hf Hf O O O Hf O O O Hf O O Hf O O O Hf O O O O O O Hf O Hf O O O Hf O O Hf O O Hf O O O O Bi O Bi Bi O O Bi", "tags": "1110100110100011111010010000001110010101011001001011010100111100100011102221121221221211112211121112121211212121221211222122212121112122121212211111111111", "positions_angstrom": [[2.498, 5.843, 9.918], [3.545, 1.656, 11.661], [4.85, 0.351, 9.851], [3.048, 6.274, 8.459], [5.682, 5.71, 9.714], [3.704, 4.766, 5.994], [3.866, 1.414, 7.504], [3.649, 0.201, 10.89], [1.318, 9.434, 12.482], [5.513, 8.206, 5.379], [6.59, 4.572, 11.997], [8.765, 9.824, 6.312], [5.03, 0.634, 8.321], [2.208, 0.648, 5.556], [1.756, 9.256, 14.091], [4.173, 9.524, 11.839], [5.623, 7.159, 9.016], [9.591, 8.154, 12.135], [8.506, 1.559, 9.874], [8.962, 6.721, 6.503], [4.035, 6.929, 11.717], [8.94, 5.704, 7.783], [10.147, 10.12, 5.468], [2.819, 5.871, 11.5], [7.987, 1.631, 8.299], [7.657, 6.452, 5.533], [0.04, 3.918, 8.94], [5.44, 9.821, 7.43], [5.764, 9.775, 5.823], [8.961, 4.293, 8.58], [1.565, 0.27, 14.669], [5.072, 8.188, 11.611], [0.677, 1.421, 8.815], [3.611, 1.467, 5.904], [2.461, 5.691, 5.391], [7.975, 4.191, 12.803], [8.666, 0.412, 7.502], [9.202, 1.743, 11.341], [1.766, 6.825, 7.638], [1.044, 10.373, 9.08], [6.324, 6.992, 7.577], [7.844, 4.296, 9.771], [3.662, 3.112, 10.88], [6.371, 1.542, 8.372], [6.106, 6.777, 5.971], [9.48, 0.298, 12.051], [8.414, 3.063, 7.65], [5.112, 5.533, 5.568], [2.421, 10.339, 9.928], [1.471, 6.856, 6.029], [5.949, 8.203, 10.216], [0.058, 9.539, 10.053], [4.819, 0.511, 5.228], [3.369, 4.355, 11.901], [8.879, 8.308, 6.908], [5.151, 3.297, 10.251], [3.632, 4.993, 7.615], [3.628, 3.132, 5.582], [1.589, 6.204, 12.468], [0.165, 2.467, 11.141], [10.386, 9.465, 11.684], [6.073, 7.99, 12.836], [1.202, 9.896, 5.974], [1.726, 8.403, 5.494], [6.346, 4.43, 10.412], [1.096, 9.805, 7.578], [4.09, 7.516, 8.658], [7.354, 10.024, 5.495], [8.332, 2.64, 12.368], [2.438, 3.078, 9.816], [0.855, 2.753, 9.698], [10.402, 6.494, 5.761], [3.893, 9.625, 22.09], [9.15, 9.62, 22.102], [5.04, 0.872, 22.524], [2.845, 9.424, 18.474], [1.328, 4.41, 18.777], [0.114, 2.62, 20.705], [4.086, 6.676, 16.699], [5.366, 6.124, 20.705], [5.036, 4.374, 22.519], [6.882, 8.117, 18.814], [3.889, 6.121, 22.089], [7.896, 2.62, 20.519], [5.58, 0.831, 16.726], [1.231, 0.872, 20.987], [4.673, 1.114, 15.011], [8.114, 5.701, 15.773], [6.674, 0.842, 18.785], [0.356, 4.569, 16.702], [0.117, 9.622, 20.707], [7.891, 6.123, 20.518], [1.747, 0.869, 18.691], [3.19, 8.523, 14.343], [6.554, 3.996, 18.91], [1.226, 7.87, 20.983], [5.406, 4.076, 17.167], [2.61, 2.787, 18.4], [9.609, 9.255, 17.193], [2.6, 0.876, 22.462], [0.42, 7.755, 16.759], [-0.207, 7.866, 22.517], [2.864, 6.196, 18.388], [5.036, 7.872, 22.52], [9.16, 5.196, 12.347], [1.667, 6.123, 16.742], [7.854, 0.872, 22.48], [5.59, 7.966, 17.347], [3.891, 2.621, 22.092], [4.27, 2.086, 17.625], [2.639, 6.118, 20.5], [6.933, 9.72, 16.63], [1.227, 4.37, 20.984], [2.645, 9.633, 20.502], [8.574, 7.205, 14.459], [5.371, 9.625, 20.71], [7.944, 2.647, 18.366], [7.633, 4.356, 14.371], [2.596, 4.373, 22.458], [9.148, 2.617, 22.102], [0.111, 6.119, 20.702], [1.436, 7.823, 18.774], [7.851, 7.872, 22.475], [6.481, 4.372, 21.001], [-0.207, 4.369, 22.519], [3.876, 4.466, 18.435], [2.644, 2.62, 20.501], [6.56, 5.714, 16.956], [2.597, 7.874, 22.452], [9.219, 1.039, 18.316], [8.044, 9.813, 18.403], [9.059, 3.823, 17.136], [9.145, 6.118, 22.101], [-0.19, 5.169, 14.892], [7.85, 4.371, 22.475], [7.9, 9.63, 20.519], [10.269, 6.501, 13.291], [-0.203, 0.869, 22.522], [1.702, 9.43, 16.858], [6.486, 0.873, 21.004], [0.63, 8.148, 14.712], [5.37, 2.622, 20.711], [6.481, 7.873, 21.002], [4.068, 7.791, 18.862], [4.296, 4.056, 15.438], [6.727, 2.533, 16.709], [9.551, 6.389, 17.066], [3.193, 2.459, 14.574], [6.143, 7.52, 15.345], [0.37, 0.615, 16.713], [4.198, 6.65, 14.585], [1.658, 2.893, 16.522], [4.464, 9.723, 17.348], [7.43, 8.892, 14.137]]}, "run_times": ["melt and quench of 2 cells with the learned potential PET-MAD, 64 runs (154 atoms): 1,754 to 5,091 s each on 4 vCPUs (AMD EPYC, Intel Xeon).", "r²SCAN relaxation, 128 runs (154 atoms): 95 to 1,143 s each on 16 vCPUs (AMD EPYC, Intel Xeon).", "HSE06 single point, 4 runs (154 atoms): 344 to 1,081 s each on 16 vCPUs (AMD EPYC, Intel Xeon)."]}